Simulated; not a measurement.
{"series": "Capture at the levels of Mo_Zr in monoclinic ZrO₂", "what_changes": "the charge", "about": "These values are gathered from the members' own records, and the series may have further members that aren't given here. A pair of members is compared in the methods that have both. The methods disagree on it if two put it in opposite orders, each by more than any stated margin, and it's otherwise too close to tell if one is within that margin. Signs are counted likewise. A percentage is null where the mean size is within the margin. Agreement between methods doesn't show that they're right.", "quantities": [{"quantity": "the level above the valence band, in eV", "methods_and_checks": ["DFT, in supercells of 120 to 224 sites, with the screened hybrid HSE06, r²SCAN with 1/ε∞ of exact exchange (DD-r²SCAN), the middle-range hybrid HISS and plain r²SCAN. Each has its own band edges and its own curves, along the line between the two charges' minima. A small v is a vacancy. HSE06's levels passed their lab check, missing 55 measured ones, mostly in Si, Ge and GaN, by 0.13 eV on average (10% of the gap), while HISS's and r²SCAN's failed it. HSE06's differences within a host missed by 0.14 eV, nearly their own mean size, its only three in oxides were about 0.4 eV too shallow, and no gate oxide or silicon nitride was checked."], "members": [{"member": "(+2/+1)", "HSE06": 2.11, "DD-r²SCAN": 2.36, "HISS": 2.3, "r²SCAN": 1.6}, {"member": "(+1/0)", "HSE06": 2.68, "DD-r²SCAN": 2.9, "HISS": 2.94, "r²SCAN": 2.11}, {"member": "(0/-1)", "HSE06": 3.9, "DD-r²SCAN": 4.16, "HISS": 4.32, "r²SCAN": 3.28}], "agreement": {"margin": 0.03, "all methods": {"on_each_member's_sign": {"agree": 3, "disagree": 0}, "on_each_pair's_order": {"agree": 3, "disagree": 0}}, "DD-r²SCAN against HSE06": {"on_each_member's_sign": {"agree": 3, "disagree": 0}, "on_each_pair's_order": {"agree": 3, "disagree": 0}, "mean_difference": 0.243, "mean_absolute_difference_as_percent_of_the_mean_size": 8.4, "mean_absolute_difference_in_changes_between_members_as_percent_of_their_mean_size": 2.2}, "HISS against HSE06": {"on_each_member's_sign": {"agree": 3, "disagree": 0}, "on_each_pair's_order": {"agree": 3, "disagree": 0}, "mean_difference": 0.29, "mean_absolute_difference_as_percent_of_the_mean_size": 10.0, "mean_absolute_difference_in_changes_between_members_as_percent_of_their_mean_size": 12.8}, "r²SCAN against HSE06": {"on_each_member's_sign": {"agree": 3, "disagree": 0}, "on_each_pair's_order": {"agree": 3, "disagree": 0}, "mean_difference": -0.567, "mean_absolute_difference_as_percent_of_the_mean_size": 19.6, "mean_absolute_difference_in_changes_between_members_as_percent_of_their_mean_size": 6.1}}}, {"quantity": "the mean of the two charges' relaxation energies, in eV", "methods_and_checks": ["DFT, in supercells of 120 to 224 sites, with the screened hybrid HSE06, r²SCAN with 1/ε∞ of exact exchange (DD-r²SCAN), the middle-range hybrid HISS and plain r²SCAN. Each has its own band edges and its own curves, along the line between the two charges' minima. A small v is a vacancy. These missed their lab check: 20 in HSE06, mostly in GaN, were too large by 0.17 eV on average (53% of their mean), as an offset and not a factor, though changes within a host were good to 28%."], "members": [{"member": "(+2/+1)", "HSE06": 0.94, "DD-r²SCAN": 0.97, "HISS": 1.04, "r²SCAN": 0.82}, {"member": "(+1/0)", "HSE06": 1.02, "DD-r²SCAN": 1.05, "HISS": 1.12, "r²SCAN": 0.91}, {"member": "(0/-1)", "note": "r²SCAN's rests on an extended curve.", "HSE06": 1.33, "DD-r²SCAN": 1.37, "HISS": 1.44}]}, {"quantity": "the classical barrier to capturing an electron, in eV, where the level is in the gap and the curves give one under 2.5", "methods_and_checks": ["DFT, in supercells of 120 to 224 sites, with the screened hybrid HSE06, r²SCAN with 1/ε∞ of exact exchange (DD-r²SCAN), the middle-range hybrid HISS and plain r²SCAN. Each has its own band edges and its own curves, along the line between the two charges' minima. A small v is a vacancy. These missed their lab check: half of 16 in HSE06 were 0.12 to 2.3 eV where the measured activation energy is under 0.09, so a high one doesn't show that the real capture is slow."], "members": [{"member": "(+2/+1)"}, {"member": "(+1/0)", "note": "DD-r²SCAN's and r²SCAN's rest on an extended curve."}, {"member": "(0/-1)", "note": "DD-r²SCAN's, HISS's and r²SCAN's rest on an extended curve.", "HSE06": 0.0, "DD-r²SCAN": 0.04, "HISS": 0.02, "r²SCAN": 0.02}]}, {"quantity": "the classical barrier to capturing a hole, in eV, where the level is in the gap and the curves give one under 2.5", "methods_and_checks": ["DFT, in supercells of 120 to 224 sites, with the screened hybrid HSE06, r²SCAN with 1/ε∞ of exact exchange (DD-r²SCAN), the middle-range hybrid HISS and plain r²SCAN. Each has its own band edges and its own curves, along the line between the two charges' minima. A small v is a vacancy. These missed their lab check: half of 16 in HSE06 were 0.12 to 2.3 eV where the measured activation energy is under 0.09, so a high one doesn't show that the real capture is slow."], "members": [{"member": "(+2/+1)"}, {"member": "(+1/0)", "note": "HSE06's, DD-r²SCAN's, HISS's and r²SCAN's rest on an extended curve."}, {"member": "(0/-1)", "note": "HSE06's, DD-r²SCAN's, HISS's and r²SCAN's rest on an extended curve."}]}]}